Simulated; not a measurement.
{"property": "core-level binding energies and their shifts (XPS)", "surface": "β-Si₃N₄(0001) with 6.0 NH₂ and 6.0 NH per nm²", "species": "What this step leaves on the surface.", "step": "First ligand exchange, on β-Si₃N₄(0001) with 6.0 NH₂ and 6.0 NH per nm²: GaEt₃ binds at N–H and loses Et as C₂H₆", "equation": "N–H* + GaEt₃ → N–GaEt₂* + C₂H₆", "notation": "A star marks what is bound to the surface. Et is ethyl.", "molecules": ["GaEt₃, triethylgallium (TEGa)", "C₂H₆, ethane"], "structure_from": "r²SCAN+rVV10 in our DFT code relaxed it, after a search with a learned potential. In that functional the step's energy is -1.20 eV, where a negative one is downhill. That doesn't show that the step occurs, and the product may have lower forms.", "series": ["Core levels after a step on several surfaces: GaEt₃ binds at X–H and loses Et as C₂H₆, changing the surface", "Core levels after a step on β-Si₃N₄(0001) with 6.0 NH₂ and 6.0 NH per nm²: MEt₃ binds at N–H and loses Et as C₂H₆, changing the central atom M", "Core levels after a step on β-Si₃N₄(0001) with 6.0 NH₂ and 6.0 NH per nm²: GaL₃ binds at N–H and loses L as HL, changing the ligand L"], "slab": "The slab was cut from the bulk crystal, with five atomic planes. Its lowest layers are held at the bulk's places, and their cut bonds are capped with H. Its top was annealed with the learned potential PET-MAD-S 1.6, and r²SCAN+rVV10 then chose among several forms. Here its cell has 45 Si, 69 N, 54 H, Ga and 4 C in all, on 1.50 nm², which makes 0.67 of the added species per nm². The crystal's own narrow channels run straight through the slab, to its held back.", "definition": "A binding energy is the energy that takes one electron out of that atom's core shell, with the other electrons relaxed and the nuclei held, as in the main line of an X-ray photoelectron spectrum (XPS). It counts from the clean face's vacuum level, with the substrate's own lines held where they are on the clean face, as spectra are aligned in practice. A measured spectrum counts from the sample's Fermi level, and so lies several eV lower, so it's the distances between the lines here, the substrate's included, that compare with one. A shift is this line less the other, so that a positive one is a higher binding energy. Its initial-state part is the change in the depth of the shell's Kohn–Sham level without a hole, and its final-state part is the rest, which is negative where the hole is better screened. Satellites, multiplets and vibrations are left out.", "method": "Plane-wave PAW DFT in VASP 6.6.1, in r²SCAN, HSE06 and PBEsol, all on that one structure, with a cutoff of 450 eV, real-space projectors, Gaussian smearing of 0.05 eV, the Γ point, and the Coulomb kernel cut off across the vacuum. The PAW files are Si_GW, N_GW, H, Ga_d and C. Each energy is the difference of two self-consistent total energies, with and without the hole (ΔSCF). The hole is spherical and has no spin, and the rest of the core is frozen. The runs have no spin. The electron leaves the slab. Our own classical correction turns the thin slab, with a hole in every cell, into a thick solid with one hole. It treats the hole as a charge in a layered dielectric (after Komsa and Pasquarello, Phys. Rev. Lett. 110, 095505, 2013), whose permittivity is the slab's own answer to a field in r²SCAN. With a hole the bands' fillings are held, with few or no empty bands, so VASP's warnings of too few bands and of their order are expected. The energy is minimised until a step gains under 3 meV, or for at most 16 steps (twice, if those still gain over 30), in PBEsol from the ground state's orbitals, and then in each other functional from the last one's. That aims at the state which grows out of the ground state, though where the hole pulls an empty level down, electrons can drift into it. Charges are Bader's, from critic2, and count the hole's own. They're only a rough guide to a shift, since a hole makes its atom's basin swell, and the border between two atoms of one element moves easily. So a species' gain of Bader electrons overstates what the hole draws from the slab, most of all where its atom is bonded to the surface. A bond here is a distance within about 0.4 Å of the sum of two covalent radii.", "scale": "The calculation gives only differences, so each functional is made to match one measured line of each element, which no shift depends on: Ga 2p3/2 at 1116.4 eV from the Fermi level in gallium (as given by the X-Ray Data Booklet), with HSE06 made to match r²SCAN on GaMe3 gas instead; C 1s at 290.84 eV in CH4 gas (as given by Wang and Chong, 2025); N 1s at 405.52 eV in NH3 gas (as given by Jana and Herbert, 2023); Si 2p3/2 at 107.1 eV in SiH4 gas (our estimate from the 107.3 eV that Ozaki et al., 2016 give for Si 2p, which we take for the doublet's centre). ", "known_errors": "Our lab check was on OH, water and small molecules on oxides, half of them on TiO₂. r²SCAN missed 14 measured shifts between two lines of one element in one sample by 0.30 eV on average, or 11% of their mean size (HSE06 by 0.31 eV and PBEsol by 0.29 eV), and by 1.1 at most, and had the right sign in 14 of the 14 of 0.2 eV or more. It missed 4 distances between lines of unlike elements by 0.34 eV on average, or 0.16% (HSE06 by 0.26 eV and PBEsol by 0.53 eV), and by 0.5 at most. That met our own marks. It had no case like this one, with such a species on this sort of substrate, so these values' errors may be larger. The scale of Ga is set in a metallic crystal, and carries over to other materials less well. On such scales r²SCAN's binding energies of gases were off from measurements by -0.1 to +0.1 eV for Sn, -1.2 to -0.3 eV for Ti, -1.1 to -0.3 eV for Cr, +0.3 to +0.4 eV for Fe and +0.2 to +0.9 eV for Co (at most 0.3%), and no other element was tested. A distance between such a line and another element's has that error too, and shifts between like compounds should be surer. On the molecules by which we chose the PAW files, r²SCAN's shifts differed on average from those of all-electron PySCF, whose whole core relaxes, by 0.04 eV for Ga (2%; 4 molecules; 0.29 eV in the final-state part alone), 0.05 eV for C (1%; 10 molecules; 0.03 eV in the final-state part alone), 0.04 eV for N (1%; 8 molecules; 0.02 eV in the final-state part alone) and 0.18 eV for Si (7%; 6 molecules; 0.11 eV in the final-state part alone). In tests on a few insulators and semiconductors, a line moved by 0.03 eV on average and 0.16 at most with the holes twice as far apart, at the same coverage (21 holes, in PBEsol); by 0.03 eV on average and 0.10 at most with a thicker slab (9 holes, in PBEsol); by 0.01 eV on average and 0.08 at most with a finer k-mesh (15 holes, in PBEsol); by 0.03 eV on average and 0.13 at most with a cutoff of 600 eV and exact projectors (9 holes, in r²SCAN). Between our thin slabs of one compound, the distance of the substrate's own lines from each other varies by up to about 0.4 eV (0.7 in SrTiO₃). No shift of a surface species from a free molecule was checked against measurements, and such a one also has the error of the face's vacuum level. The lines are for this coverage, and include the field of the species in the other cells. In three PBEsol tests outside metals, a quarter of the coverage moved a line by 0.14 to 0.37 eV, or 14 to 27% of the species' change to the vacuum level. A line also depends on its structure: bonds 0.02 Å shorter moved one molecule's Hf 4f by 0.22 eV.", "substrate": {"about": "Its own lines are of a hole on one atom near the clean slab's middle, which is only 4 Å under its outermost atoms, moved by their initial-state shifts to the mean of that element's atoms there.", "binding_energy_eV": {"Si 2p3/2": {"r²SCAN": 104.67, "HSE06": 104.68, "PBEsol": 104.55}, "N 1s": {"r²SCAN": 400.42, "HSE06": 400.44, "PBEsol": 400.55}}, "standard_deviation_of_those_atoms'_levels_in_r²SCAN_eV": {"Si": 0.05, "N": 0.1}, "electronic_permittivity_in_the_slab's_middle_in_r²SCAN": 4.1, "change_of_the_vacuum_level_from_the_clean_face's_in_r²SCAN_eV": 0.35}, "lines": [{"line": "Ga 2p3/2", "atom": "Ga1", "which_is": "Ga in C4H10Ga, bonded to 2 C, and to 2 N of the surface", "atoms_like_it_with_itself": 1, "bond_lengths_ang": {"C": [1.99, 2.02], "surface N": [1.98, 2.11]}, "height_over_the_clean_face's_outermost_heavy_atom_ang": 0.4, "binding_energy_eV": {"r²SCAN": 1120.32, "HSE06": 1120.33, "PBEsol": 1120.18}, "shifts": [{"from": "free GaEt3's Ga bonded to 3 C", "eV": {"r²SCAN": -2.44, "HSE06": -2.43, "PBEsol": -2.48}, "initial-state_part_in_r²SCAN_eV": -1.29, "final-state_part_in_r²SCAN_eV": -1.15}], "in_r²SCAN": {"bader_charge_without_and_with_the_hole_e": [1.42, 1.68], "species'_gain_of_bader_electrons_with_the_hole": 0.34, "correction_for_the_hole's_images_already_included_eV": 2.18}}, {"line": "C 1s", "atom": "C2", "which_is": "C in C4H10Ga, bonded to 2 H, C and Ga", "atoms_like_it_with_itself": 2, "bond_lengths_ang": {"H": [1.08, 1.1], "C": [1.53], "Ga": [1.99]}, "height_over_the_clean_face's_outermost_heavy_atom_ang": 1.4, "binding_energy_eV": {"r²SCAN": 287.25, "HSE06": 287.27, "PBEsol": 287.38}, "shifts": [{"from": "free GaEt3's C bonded to 2 H, C and Ga", "eV": {"r²SCAN": -2.23, "HSE06": -2.25, "PBEsol": -2.23}, "initial-state_part_in_r²SCAN_eV": -1.06, "final-state_part_in_r²SCAN_eV": -1.17}], "in_r²SCAN": {"bader_charge_without_and_with_the_hole_e": [-0.34, -1.15], "species'_gain_of_bader_electrons_with_the_hole": 0.2, "range_of_the_like_atoms'_initial-state_shifts_from_this_one_eV": [0.0, 0.19], "correction_for_the_hole's_images_already_included_eV": 2.28}}, {"line": "C 1s", "atom": "C3", "which_is": "C in C4H10Ga, bonded to 3 H and C", "atoms_like_it_with_itself": 2, "bond_lengths_ang": {"H": [1.09, 1.09, 1.1], "C": [1.53]}, "height_over_the_clean_face's_outermost_heavy_atom_ang": 2.1, "binding_energy_eV": {"r²SCAN": 288.65, "HSE06": 288.65, "PBEsol": 288.66}, "shifts": [{"from": "free GaEt3's C bonded to 3 H and C", "eV": {"r²SCAN": -1.67, "HSE06": -1.69, "PBEsol": -1.68}, "initial-state_part_in_r²SCAN_eV": -0.54, "final-state_part_in_r²SCAN_eV": -1.13}], "in_r²SCAN": {"bader_charge_without_and_with_the_hole_e": [0.0, -1.09], "species'_gain_of_bader_electrons_with_the_hole": 0.14, "correction_for_the_hole's_images_already_included_eV": 2.36}}, {"line": "N 1s", "atom": "N4", "which_is": "surface N bonded to 2 H and Si, and to Ga of the species", "atoms_like_it_with_itself": 1, "bond_lengths_ang": {"H": [1.02, 1.02], "Si": [1.77], "species Ga": [2.11]}, "hydrogen_bonds": ["donated to N, 2.02 Å from the H"], "height_over_the_clean_face's_outermost_heavy_atom_ang": 0.0, "binding_energy_eV": {"r²SCAN": 402.78, "HSE06": 402.79, "PBEsol": 402.75}, "shifts": [{"from": "the substrate's own line", "eV": {"r²SCAN": 2.36, "HSE06": 2.36, "PBEsol": 2.2}, "initial-state_part_in_r²SCAN_eV": 1.69, "final-state_part_in_r²SCAN_eV": 0.67}], "in_r²SCAN": {"bader_charge_without_and_with_the_hole_e": [-1.6, -1.45], "correction_for_the_hole's_images_already_included_eV": 2.1}}, {"line": "N 1s", "atom": "N5", "which_is": "surface N bonded to 2 Si, and to Ga of the species", "atoms_like_it_with_itself": 1, "bond_lengths_ang": {"Si": [1.71, 1.72], "species Ga": [1.98]}, "height_over_the_clean_face's_outermost_heavy_atom_ang": -1.4, "binding_energy_eV": {"r²SCAN": 400.0, "HSE06": 400.04, "PBEsol": 400.18}, "shifts": [{"from": "the substrate's own line", "eV": {"r²SCAN": -0.42, "HSE06": -0.4, "PBEsol": -0.37}, "initial-state_part_in_r²SCAN_eV": -0.23, "final-state_part_in_r²SCAN_eV": -0.19}], "in_r²SCAN": {"bader_charge_without_and_with_the_hole_e": [-2.13, -1.63], "correction_for_the_hole's_images_already_included_eV": 2.01}}], "agreement_of_the_functionals": {"shifts_whose_sign_they_agree_on": 5, "shifts_whose_sign_they_disagree_on": 0, "their_mean_span": "0.06 eV, or 3% of the shifts' mean size"}, "clean_face's_top_atoms'_binding_energies_in_r²SCAN_eV": ["N bonded to 2 H and Si, 0.0 Å deep: 402.16", "N bonded to H and 2 Si, 1.5 Å deep: 400.95", "N bonded to 3 Si, 1.2 Å deep: 400.59", "N bonded to 3 Si, 2.9 Å deep: 400.64"], "structure": {"about": "In Å, with z along the outward normal. The atoms with lines are numbered, and the rest of the species and the slab's nearest atoms follow.", "cell_ang": [[13.158, 0.0, 0.0], [-6.579, 11.395, 0.0], [0.0, 0.0, 22.0]], "atoms": ["Ga1 0.00 0.00 0.00", "C2 -1.67 0.44 0.99", "C3 -1.61 1.79 1.70", "N4 0.81 1.91 -0.40", "N5 0.48 -0.79 -1.75", "C 0.96 -1.83 2.22", "C 1.17 -0.45 1.59", "H 1.27 -2.64 1.55", "H 1.50 -1.96 3.16", "H -0.10 -1.99 2.44", "H 0.83 0.30 2.31", "H 2.23 -0.23 1.45", "H -0.70 1.90 2.30", "H -1.64 2.63 1.00", "H -2.45 1.93 2.39", "H -2.59 0.36 0.43", "H -1.69 -0.36 1.74", "H 1.36 2.14 0.42", "H 0.07 2.60 -0.51", "Si 2.16 -1.08 -1.79", "Si -0.49 -0.85 -3.16", "H 2.81 -1.52 0.41", "Si 1.83 1.87 -1.85", "H -3.03 -0.53 -1.16", "H -4.38 0.98 -0.24", "N -4.01 1.91 -0.39", "H -1.89 2.32 -1.23", "H -3.96 2.44 0.47", "H 2.60 -2.94 -0.43", "H -0.54 -2.52 -0.06", "H -2.10 -2.54 0.49", "H -2.03 5.14 0.48", "N 2.88 -1.97 -0.49", "N 2.86 0.51 -1.64", "N -3.76 -0.55 -1.87", "N -1.56 0.53 -3.15", "N -1.51 -2.34 -0.31", "N 2.58 -1.90 -3.26", "N -1.39 2.96 -1.86", "N 2.83 3.25 -1.88", "N 0.85 1.95 -3.26"]}, "run_times": ["the ground state of a slab in VASP, in PBEsol and then r²SCAN and then HSE06, with its answer to a field (173 atoms): 1,810 s on 16 vCPUs (AMD EPYC).", "a core hole of a slab in VASP, in PBEsol and then r²SCAN and then HSE06, 5 runs (173 atoms): 625 to 2,097 s each on 16 vCPUs (AMD EPYC, Intel Xeon)."]}